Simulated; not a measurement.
{"fragment": "AlH2(N(CH3)3)", "formula": "AlC3H11N", "face": "IrAl(110)", "about": "Part of a network of reactions for the thermal atomic layer deposition of IrAl on itself. The slab was cut from the crystal at rev-vdW-DF2's lattice (a = 3.006 Å), and is 6.5 Å thick, with its lowest 50% of atoms held and Al and Ir outermost. In rev-vdW-DF2 it had the lowest surface energy, by only 1 to 3%, of 8 endings of 5 low-index faces that aren't polar, each in its smallest cell, at chemical potentials midway between those of the film's equilibria with its two neighbouring solids. In rev-vdW-DF2's tests of this slab with Cl, CO and an adatom, a finer k-mesh than the energies' moved an energy of adsorption by up to 0.04 eV (2.2%), a wider cell (where the site was the same) by 0.02 eV (1.0%), and more held layers by 0.08 eV (4.1%), where the percentages are of those energies' mean size.", "method": "Plane-wave PAW DFT. rev-vdW-DF2 made the structures and vibrations, from starts that learned potentials proposed, and r²SCAN+rVV10, optB88-vdW and RPBE are single points on those structures. optB88-vdW is close kin to rev-vdW-DF2, so their agreement shows little, and RPBE has no dispersion, so it binds large fragments too weakly. A star marks what is adsorbed. Each fragment is alone in its cell on a clean face, where a film that grows is crowded and rough. Energies are electronic, with no zero-point energy unless they say so. The slab is Al32Ir32, with its lowest 32 atoms held, in a cell of 1.02 nm² by 25 Å, with a dipole correction. Its k-mesh is 2×2 shifted for structures and 3×3 for energies, which are extrapolated from a Gaussian smearing of 0.2 eV. Each energy had a search for lower electronic states. rev-vdW-DF2's also tested for a magnet, and the other methods have spin only where it found one. Free molecules and solids were relaxed in rev-vdW-DF2 too, in cells and meshes of their own, and each method has one cutoff for them and the slab. Atoms count as bonded within 1.22 times the sum of their covalent radii plus 0.1 Å, and hollows of different stacking aren't told apart. Wavenumbers are with the slab held still, so by the reduced mass the stretch of a bond to one of its atoms is too low, by up to about half where that atom is much the lighter.", "search": "The learned potential PET-MAD relaxed 112 starts, which were made by docking it at random sites. It then tried 96 changes to the lowest. Another learned potential relaxed 144 more starts. DFT relaxed 6 of the proposed structures.", "known_errors": ["Against 9 binding energies of H, O and small molecules on Ru, Rh and Ir, derived from measurements, the mean absolute error was 0.33 eV (29% of the mean size) in rev-vdW-DF2, 0.49 (43%) in r²SCAN+rVV10, 0.33 (29%) in optB88-vdW and 0.29 (25%) in RPBE. In rev-vdW-DF2, all of them were too strong. RPBE's error is mostly that of NH₃ and two alkanes, which it binds too weakly or not at all. In rev-vdW-DF2, 7 differences between them of over 0.2 eV (0.61 on average) were 25% off, and 100% had the right sign. So rev-vdW-DF2 missed our pass mark (0.2 eV and 25%, with differences under 50% off and 85% right in sign). Trends between faces are barely tested. No measured case had a halogen, a precursor or a large ligand, or was on Mo or a compound.", "In all 26 whole reactions that were checked against tabulated enthalpies (of metal halides, carbonyls and RuO₄), all four methods put the way from the gaseous precursor to the film too far uphill, by a mean 1.6 to 1.9 eV a molecule (47% to 57% of the mean size). Their spread doesn't show this error, and how it's shared among the steps is unknown.", "A random 75 early fragments were searched again, about three times as hard and from another seed. In rev-vdW-DF2 that found a state over 0.1 eV lower (3% of a mean formation energy) in 6 of them, by at most 0.8 eV. The larger ones among them had had about 50 to 65 starts on PET-MAD, where later ones have 112."], "first_starts_that_became_something_else_on_PET-MAD": {"AlH(N(CH3)3)* + H*": 50, "Al(N(CH3)3)* + 2 H*": 12}, "formation_energy_eV": {"reaction": "Al(solid) + 3 CH4(g) + NH3(g) → AlH2(N(CH3)3)* + 2 H2(g)", "rev-vdW-DF2": -0.58, "r²SCAN+rVV10": -0.68, "optB88-vdW": -0.67, "RPBE": 0.98, "range": "1.66 eV, 228% of their mean size (0.10 eV without RPBE)", "signs": "differ, but only by RPBE's"}, "in_rev-vdW-DF2": {"bonded": "Al to 2 Al and 2 Ir; H to 1 Ir", "bonds_to_the_slab_Å": {"Al1–Ir(s)": [2.45, 2.6], "Al1–Al(s)": [2.88, 3.13], "H15–Ir(s)": [1.65]}, "own_bonds_Å": {"Al1–N6": 2.08, "C2–N6": 1.48, "N6–C7": 1.49, "N6–C11": 1.49, "Al1–H16": 1.61}, "bader_charge_e": 1.07, "bader_charges_e": {"Al1": 2.11, "C2": 0.27, "N6": -1.13, "C7": 0.28, "C11": 0.27}, "work_function_eV": {"clean": 5.22, "with_it": 3.58}, "d_band_centre_of_the_bonded_atoms_when_clean_eV": -1.69, "largest_move_of_a_slab_atom_Å": 0.21, "wavenumbers_cm-1": "42 50 51 120 141 175 234 237 255 278 287 319 370 414 416 499 538 667 704 803 975 981 1029 1081 1083 1213 1216 1228 1385 1387 1423 1424 1432 1439 1451 1453 1464 1769 1911 2907 2928 2931 2990 3010 3013 3017 3040 3049", "poses_and_their_eV_above_it_on_the_structures_mesh": [["Al to 2 Al and 2 Ir; H to 1 Ir", 0.0], ["Al to 2 Al and 2 Ir; H to 1 Ir", 0.05], ["Al to 1 Al and 2 Ir; H to 1 Al", 0.96]], "structure_Å": "Al1 0.00 0.00 1.92; C2 2.31 -1.57 3.19; H3 3.04 -0.94 2.67; H4 2.06 -2.43 2.54; H5 2.76 -1.95 4.13; N6 1.08 -0.80 3.51; C7 1.44 0.33 4.41; H8 2.17 0.97 3.90; H9 1.89 -0.07 5.34; H10 0.54 0.91 4.64; C11 0.11 -1.69 4.19; H12 0.56 -2.10 5.12; H13 -0.80 -1.13 4.44; H14 -0.15 -2.52 3.52; H15 1.24 1.59 1.58; H16 -1.00 0.78 2.91; Al(s) 2.03 -1.22 -0.13; Al(s) -1.56 1.31 -0.11; Ir(s) 1.15 1.29 -0.04; Ir(s) -0.61 -1.17 -0.15"}, "doubts": ["Some of these results are doubtful; see the notes after them."], "notes_on_the_results": {"doubts": ["It is 0.96 eV higher in rev-vdW-DF2 in the lowest pose found with no bond past the usual limit.", "In DFT 2 of its 6 starts didn't stay whole, and the lowest of those became Al(N(CH3)3)* + 2 H*, so this minimum may be a high and short-lived one, whose energy is no guide to how strongly the face binds it."]}, "run_times": ["a search for a fragment's poses with the learned potential PET-MAD (80 atoms): 416 s on 16 vCPUs (AMD EPYC).", "relaxations with a learned potential, and not DFT (80 atoms): 35 s on one shared H100.", "rev-vdW-DF2 relaxation of a slab, 7 runs (64 to 80 atoms): 18 to 632 s each on 16 vCPUs (AMD EPYC, Intel Xeon).", "rev-vdW-DF2 single point on a slab, with a search for lower electronic states, 3 runs (64 to 80 atoms): 13 to 160 s each on 16 vCPUs (AMD EPYC).", "r²SCAN+rVV10 single point on a slab, with a search for lower electronic states, 2 runs (64 to 80 atoms): 79 to 105 s each on 16 vCPUs (AMD EPYC).", "optB88-vdW single point on a slab, with a search for lower electronic states, 2 runs (64 to 80 atoms): 30 to 57 s each on 16 vCPUs (AMD EPYC).", "RPBE single point on a slab, with a search for lower electronic states, 2 runs (64 to 80 atoms): 19 to 51 s each on 16 vCPUs (AMD EPYC, Intel Xeon).", "rev-vdW-DF2 force constants of an adsorbate by finite differences in the DFT code, 3 runs (80 atoms): 335 to 392 s each on 16 vCPUs (AMD EPYC)."]}